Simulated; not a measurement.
{"formula": "SrPd4As3", "space_group": "P4/mmm", "property": "relaxed structure and formation energy", "method": {"name": "r²SCAN", "program": "dft", "known_error": "On compounds other than oxides and halides in our tests, it missed measured formation enthalpies by 0.06 eV per atom and volumes by 1.6% on average. Its competing phases and elements may have used any of our builds. Put on one zero, their energies agreed within 0.13 meV per atom in nine of ten, but about one magnetic run in fifty ended in another state."}, "notes": ["A learned potential took the relaxation's first steps, and DFT finished it. No distortion of lower symmetry was looked for, except any that an order of spins or orbitals brings, so the crystal may be unstable against one.", "The hull is built from a list of measured and predicted phases of these elements, in the same method. Most of those were relaxed by a learned potential and then loosely by DFT, which in a few left the potential's cell as it was.", "In our tests the cohesive energies of 22 transition metals missed by 0.4 eV per atom on average, and a compound carries its elements' errors in proportion.", "The states at the Fermi level are averaged over about 0.1 eV.", "A label such as As1 counts that element's sites, in the structure's order.", "The formation energy is relative to fcc Sr (ferromagnetic in r²SCAN, unlike the real metal; the moments lower that metal by about 8 meV per Sr atom), fcc Pd (ferromagnetic in r²SCAN, unlike the real metal; the moments lower that metal by about 10 meV per Pd atom) and black As (not its usual form).", "Our list of phases has no other structure of this formula, so none was compared."], "values": {"formation_energy_eV_per_atom": -0.636, "energy_above_hull_meV_per_atom": 43, "cohesive_energy_eV_per_atom": 3.99, "band_gap_eV": 0.0, "states_at_fermi_level_per_eV_per_atom": 0.49, "unenhanced_sommerfeld_coefficient_mJ_per_K2_per_mol_of_atoms": 1.14, "density_g_per_cm3": 8.19, "volume_Å3_per_atom": 18.71, "magnetic_order": "none", "dimensions_of_bonding": 3, "is_polar": false, "nearest_neighbours_Å": {"Pd–As": 2.53, "Sr–As": 3.31}, "neighbours": {"Sr": "8 As at 3.31 Å [2 more As at 4.02 Å]", "Pd": "4 As (2 at 2.53 and 2 at 2.58 Å) and 5 Pd (1 at 2.84 and 4 at 3.05 Å) [PdAs₄ tetrahedron, angles 107 to 117°]", "As1": "8 Pd at 2.58 Å", "As2": "4 Pd at 2.53 Å, 1 As at 2.55 Å and 4 Sr at 3.31 Å"}, "shortest_distances_of_other_pairs_Å": {"Sr–Pd": 3.38}, "lowest_mixture_of_other_formulas": [{"formula": "SrPd3As2", "space_group": "C2/m", "share_of_atoms": 0.429, "formation_energy_eV_per_atom": -0.784, "structure_is_from": "Alexandria"}, {"formula": "Sr2Pd12As7", "space_group": "P-3", "share_of_atoms": 0.375, "formation_energy_eV_per_atom": -0.612, "structure_is_from": "Alexandria"}, {"formula": "SrPd4As6", "space_group": "C2/c", "share_of_atoms": 0.196, "formation_energy_eV_per_atom": -0.581, "structure_is_by_analogy": true}], "energy_above_that_mixture_meV_per_atom": 43}, "structure": {"cell": {"a": 4.314, "c": 8.043}, "sites": [["Sr", "1a", 0, 0, 0], ["Pd", "4i", 0, 0.5, 0.3235], ["As", "1b", 0, 0, 0.5], ["As", "2h", 0.5, 0.5, 0.1584]], "relaxed_in": "r²SCAN", "before_relaxation": {"source": "a calculated one from the Alexandria database", "space_group": "P4/mmm", "cell": {"a": 4.35, "c": 8.106}, "sites": [["Sr", "1a", 0, 0, 0], ["Pd", "4i", 0, 0.5, 0.3229], ["As", "1b", 0, 0, 0.5], ["As", "2h", 0.5, 0.5, 0.1595]]}}, "notes_on_the_results": {"notes": ["Through its 8 As, Sr shares faces with 4 Sr, edges with 4 Sr and 8 Pd, and corners with 16 Pd. Through its 4 As, Pd shares edges with 2 Sr and 5 Pd, and corners with 4 Sr and 10 Pd (Pd–As–Pd 108 to 180°).", "The relaxed crystal is itself among the listed phases, one from Alexandria.", "No lower state came from starting with parallel spins."]}, "run_times": {"relaxation_and_ground_state": ["The learned potential PET-MAD, first guess at the structure, which DFT may not use (8 atoms): 12 s on 4 vCPUs (AMD EPYC).", "r²SCAN single point, 5 runs (8 atoms): from 8 s (192 k-points, light settings) to 19 s (576 k-points) on 4 vCPUs (AMD EPYC), summing to 60 s.", "r²SCAN relaxation (8 atoms, 294 k-points, 5 steps): 18 s on 4 vCPUs (AMD EPYC).", "r²SCAN relaxation (8 atoms, 576 k-points, 5 steps): 11 s on 16 vCPUs (AMD EPYC).", "r²SCAN single point with band energies (8 atoms, 294 k-points, bands at 158 k-points): 22 s on 4 vCPUs (AMD EPYC).", "Together these used 10 vCPU-minutes."]}}